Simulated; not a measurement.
{"material": "P6₃/mmc Ti₂GaN(0001) on Pm-3n V₃Sn(100)", "family": "joints between two conductors", "design": {"substrate": "V3Sn", "film": "Ti2GaN", "fit": 1}, "method": "One abrupt interface between two stoichiometric slabs in vacuum, at 0 K, with the film strained to the substrate. Indices are on the axes of each space group's standard setting. Each crystal was relaxed beforehand in r²SCAN+rVV10 in VASP. The learned potential PET-MAD ranked its faces and endings, and with D3 chose the arrangement, and but for magnetic metals and some other magnets set the film's thinning and inner displacements and each slab's far face, which DFT holds as they are. r²SCAN+rVV10 in our DFT code (PAW, 480 eV, dipole correction) relaxed up to 6 Å on each side of the interface, and the same atoms of each slab alone, for up to three pairs of endings. The values are those of the pair with the highest work of separation less the cost of its two cuts, which is the potential's less what the bare slabs gain in DFT.", "check_against_measurements": {"summary": "The works were compared with published values for 30 pairs. The 6 pairs of solid elements, whose values rest on estimated surface energies, were 0.27 J/m² off (root mean square), but the 24 of a metal on a carbide, nitride or boride, mostly measured as liquid drops and then raised by 28% (the median by which the solid metals' calculated surface energies exceed their liquids' measured surface tensions), were 1.3 J/m² too high on average, and their differences hardly beat predicting none (1.15 against 1.26 J/m²). The work functions of 41 faces, nearly all of elements, were 0.31 eV off, and 0.11 eV too low on average. Works between other compounds, and the distance, are unchecked. About a fifth of the library was added after this comparison: most of its magnets, ordered alloys and semimetals, every crystal of over 24 atoms, and those with Pr, Nd or a noble gas.", "properties": {"work of separation": {"bar": "missed, with an error in a change of 1.18 J/m², against a bar of 0.45 and 1.44 for predicting no change", "least_change_taken_as_resolved": "1.45 J/m²"}, "contact potential": {"bar": "missed, with an error in a change of 0.41 eV, against a bar of 0.30 and 0.82 for predicting no change", "least_change_taken_as_resolved": "0.45 eV"}}}, "warnings": ["Nothing tests how far the two crystals would react in time, or whether this interface could be grown. Other faces, endings or oxygen contents can give very different values."], "substrate": {"formula": "V3Sn", "space_group": "Pm-3n", "lattice_lengths_A": [4.928, 4.928, 4.928], "face": "(100)", "cells_in_the_ending": 1, "outer_planes_before_relaxing": "V₂Sn, V at 1.2 Å, V₂Sn at 2.5 Å", "on_the_relaxed_bare_face": "each element's outermost atom lies at a depth of 0.0 Å for Sn and 0.6 Å for V", "bare_work_function_eV": 4.43}, "film": {"formula": "Ti2GaN", "space_group": "P6_3/mmc", "lattice_lengths_A": [2.993, 2.993, 13.243], "face": "(0001)", "cells_in_the_ending": 1, "outer_planes_before_relaxing": "Ti, N at 1.2 Å, Ti at 2.3 Å", "on_the_relaxed_bare_face": "each element's outermost atom lies at a depth of 0.0 Å for Ti, 1.2 Å for N and 4.5 Å for Ga", "note": "The lattice lengths are the unstrained crystal's, and the bare levels the strained film's.", "bare_work_function_eV": 4.9}, "fit": "10 cells of Ti₂GaN(0001) on 3 of V₃Sn(100), with [1-100] along [010], in 72.8 Å² and 140 atoms; the film is strained by −1.2% and −5.0% in the plane and +1.8% along its normal", "values": {"work_of_separation_J_per_m2": 4.3, "shortest_distance_across_A": 2.73, "contact_potential_eV": 0.47}, "standard_errors": {"work_of_separation_J_per_m2": 0.01, "contact_potential_eV": 0.36, "shortest_distance_across_A": 0.3}, "definitions": {"work_of_separation_J_per_m2": "The energy to part the interface into two relaxed slabs, with the film still strained.", "shortest_distance_across_A": "The shortest distance between an atom of the substrate and one of the film.", "contact_potential_eV": "The film's work function less the substrate's, on the bare faces that join.", "standard_errors": "Rough allowances for tied endings, a field in a slab, charge in r²SCAN's bands or a semimetal's gap on the k-mesh. They aren't statistical, and leave out the method's own error."}, "search": ["the learned potential PET-MAD, with D3's dispersion, relaxed 32 placings of 4 pairs of endings, and has a work of separation of 5.20 J/m² for this one", "V₃Sn ends, before relaxing and in one cell of its face, in V₂Sn, V at 1.2 Å, V₂Sn at 2.5 Å", "Ti₂GaN ends, before relaxing and in one cell of its face, in Ti, N at 1.2 Å, Ti at 2.3 Å"], "other_endings": ["in the same DFT with V₃Sn ending in V, V₂Sn at 1.2 Å, V at 2.5 Å, which ranks 0.07 J/m² behind: contact potential +1.19 eV and work of separation 4.32 J/m², with a bare work function of 3.70 eV for V₃Sn and Ti–V nearest across (its joined cell's furthest atom, of V, moved 0.45 Å)", "another pair of endings ties with the first, in this ranking or in the potential's alone, so its values could have come first"], "bonding": "shortest distance across 2.73 Å (Ti–Sn, the film's atom first); contacts within 1.17 times their covalent radii and 0.7 Å of both atoms' shortest: Ti–Sn 12.4 per nm² at 2.73–3.18 Å, Ti–V 24.7 per nm² at 2.73–3.45 Å", "structure": {"cell_A": [[4.928, 0.0, 0.0], [0.0, 14.783, 0.0], [0.0, 0.0, 38.4]], "symbols": "V V V Sn V V V Sn V V V Sn V V V Sn V V V Sn V V V Sn V V V Sn V V V Sn V V V Sn V V V Sn V V V Sn V V V Sn V V V Sn V V V Sn V V V Sn Ga Ti N Ti Ga Ti N Ti Ga Ti N Ti Ga Ti N Ti Ga Ti N Ti Ga Ti N Ti Ga Ti N Ti Ga Ti N Ti Ga Ti N Ti Ga Ti N Ti Ga Ti N Ti Ga Ti N Ti Ga Ti N Ti Ga Ti N Ti Ga Ti N Ti Ga Ti N Ti Ga Ti N Ti Ga Ti N Ti Ga Ti N Ti Ga Ti N Ti", "substrate_atoms": 60, "positions_from_the_learned_potential_A": [[4.9, 2.46, 7.04], [2.47, 1.41, 8.12], [2.47, 3.52, 8.11], [0.0, 14.78, 7.97], [0.01, 2.46, 9.23], [1.23, 0.0, 10.55], [3.71, 0.0, 10.55], [2.47, 2.47, 10.6], [0.01, 2.46, 11.8], [2.46, 1.23, 13.01], [2.46, 3.7, 13.01], [0.0, 0.0, 13.01], [0.0, 2.46, 14.24], [1.33, 14.76, 15.39], [3.75, 0.02, 15.5], [2.47, 2.47, 15.4], [0.0, 2.46, 16.77], [2.68, 1.24, 17.75], [2.23, 3.63, 17.78], [0.24, 0.03, 17.88], [4.9, 7.39, 7.04], [2.47, 6.33, 8.12], [2.47, 8.45, 8.11], [0.0, 4.93, 7.97], [0.01, 7.39, 9.23], [1.23, 4.93, 10.55], [3.71, 4.93, 10.55], [2.47, 7.39, 10.6], [0.01, 7.39, 11.8], [2.46, 6.16, 13.01], [2.46, 8.62, 13.01], [0.0, 4.93, 13.01], [4.86, 7.39, 14.25], [1.17, 4.91, 15.53], [3.6, 4.95, 15.4], [2.39, 7.39, 15.42], [4.85, 7.39, 16.88], [2.19, 6.16, 17.79], [2.41, 8.64, 17.78], [4.67, 4.87, 17.9], [4.9, 12.32, 7.04], [2.47, 11.26, 8.12], [2.47, 13.37, 8.11], [0.0, 9.85, 7.97], [0.01, 12.32, 9.23], [1.23, 9.86, 10.55], [3.71, 9.86, 10.55], [2.47, 12.32, 10.6], [0.01, 12.32, 11.8], [2.46, 11.09, 13.01], [2.46, 13.55, 13.01], [0.0, 9.86, 13.01], [0.07, 12.32, 14.24], [1.25, 9.89, 15.48], [3.67, 9.81, 15.46], [2.55, 12.31, 15.4], [0.09, 12.34, 16.8], [2.42, 11.14, 17.77], [2.71, 13.56, 17.74], [4.88, 9.9, 17.91], [2.08, 0.22, 31.36], [1.26, 1.7, 29.16], [0.44, 0.22, 27.99], [2.1, 0.22, 26.8], [1.28, 1.7, 24.63], [2.09, 0.23, 22.47], [0.46, 0.22, 21.28], [1.27, 1.72, 20.04], [2.08, 3.17, 31.36], [1.26, 4.65, 29.16], [0.44, 3.18, 27.99], [2.1, 3.18, 26.8], [1.28, 4.66, 24.63], [2.1, 3.17, 22.46], [0.44, 3.18, 21.27], [1.28, 4.68, 20.17], [4.55, 1.69, 31.36], [3.72, 3.18, 29.16], [2.91, 1.7, 27.99], [4.56, 1.7, 26.8], [3.74, 3.18, 24.63], [4.57, 1.71, 22.45], [2.89, 1.71, 21.29], [3.71, 3.17, 20.04], [2.08, 6.13, 31.36], [1.26, 7.61, 29.16], [0.44, 6.13, 27.99], [2.1, 6.13, 26.8], [1.28, 7.61, 24.63], [2.09, 6.14, 22.48], [0.43, 6.15, 21.29], [1.22, 7.62, 20.05], [4.55, 4.65, 31.36], [3.72, 6.13, 29.16], [2.91, 4.65, 27.99], [4.56, 4.66, 26.8], [3.74, 6.14, 24.63], [4.55, 4.65, 22.47], [2.92, 4.66, 21.29], [3.68, 6.18, 20.1], [2.08, 9.09, 31.36], [1.26, 10.57, 29.16], [0.44, 9.09, 27.99], [2.1, 9.09, 26.8], [1.28, 10.57, 24.63], [2.09, 9.08, 22.5], [0.44, 9.08, 21.32], [1.3, 10.56, 20.19], [4.55, 7.61, 31.36], [3.72, 9.09, 29.16], [2.91, 7.61, 27.99], [4.56, 7.61, 26.8], [3.74, 9.09, 24.63], [4.55, 7.6, 22.48], [2.87, 7.61, 21.31], [3.67, 9.08, 20.18], [2.08, 12.04, 31.36], [1.26, 13.52, 29.16], [0.44, 12.05, 27.99], [2.1, 12.05, 26.8], [1.28, 13.53, 24.63], [2.11, 12.05, 22.48], [0.45, 12.04, 21.28], [1.3, 13.49, 20.1], [4.55, 10.56, 31.36], [3.72, 12.05, 29.16], [2.91, 10.57, 27.99], [4.56, 10.57, 26.8], [3.74, 12.05, 24.63], [4.57, 10.57, 22.48], [2.92, 10.57, 21.33], [3.73, 12.03, 20.03], [4.55, 13.52, 31.36], [3.72, 0.22, 29.16], [2.91, 13.52, 27.99], [4.56, 13.52, 26.8], [3.74, 0.22, 24.63], [4.57, 13.52, 22.45], [2.91, 13.51, 21.31], [3.7, 0.21, 20.18]], "relaxed_positions_A": [[4.9, 2.46, 7.04], [2.47, 1.41, 8.12], [2.47, 3.52, 8.11], [0.0, 14.78, 7.97], [0.01, 2.46, 9.23], [1.23, 0.0, 10.55], [3.71, 0.0, 10.55], [2.47, 2.47, 10.6], [0.01, 2.46, 11.8], [2.46, 1.23, 13.01], [2.46, 3.7, 13.01], [0.0, 0.0, 13.01], [0.01, 2.47, 14.24], [1.3, 14.78, 15.42], [3.74, 0.01, 15.52], [2.48, 2.47, 15.41], [0.01, 2.46, 16.79], [2.66, 1.24, 17.79], [2.25, 3.63, 17.82], [0.21, 0.02, 17.91], [4.9, 7.39, 7.04], [2.47, 6.33, 8.12], [2.47, 8.45, 8.11], [0.0, 4.93, 7.97], [0.01, 7.39, 9.23], [1.23, 4.93, 10.55], [3.71, 4.93, 10.55], [2.47, 7.39, 10.6], [0.01, 7.39, 11.8], [2.46, 6.16, 13.01], [2.46, 8.62, 13.01], [0.0, 4.93, 13.01], [4.91, 7.39, 14.25], [1.19, 4.93, 15.53], [3.63, 4.95, 15.42], [2.44, 7.4, 15.44], [4.9, 7.42, 16.92], [2.21, 6.18, 17.83], [2.36, 8.66, 17.84], [4.7, 4.89, 17.92], [4.9, 12.32, 7.04], [2.47, 11.26, 8.12], [2.47, 13.37, 8.11], [0.0, 9.85, 7.97], [0.01, 12.32, 9.23], [1.23, 9.86, 10.55], [3.71, 9.86, 10.55], [2.47, 12.32, 10.6], [0.01, 12.32, 11.8], [2.46, 11.09, 13.01], [2.46, 13.55, 13.01], [0.0, 9.86, 13.01], [0.03, 12.32, 14.24], [1.22, 9.89, 15.51], [3.68, 9.84, 15.47], [2.5, 12.32, 15.41], [0.05, 12.36, 16.76], [2.4, 11.17, 17.81], [2.67, 13.59, 17.77], [4.85, 9.95, 17.93], [2.1, 0.18, 31.45], [1.28, 1.66, 29.26], [0.46, 0.19, 28.08], [2.11, 0.19, 26.89], [1.3, 1.67, 24.73], [2.09, 0.19, 22.53], [0.46, 0.19, 21.34], [1.27, 1.69, 20.1], [2.1, 3.14, 31.45], [1.28, 4.62, 29.26], [0.46, 3.14, 28.08], [2.11, 3.14, 26.89], [1.3, 4.62, 24.73], [2.1, 3.14, 22.52], [0.44, 3.15, 21.32], [1.28, 4.65, 20.23], [4.57, 1.66, 31.45], [3.74, 3.14, 29.26], [2.93, 1.66, 28.08], [4.58, 1.66, 26.89], [3.76, 3.14, 24.73], [4.57, 1.68, 22.51], [2.9, 1.68, 21.35], [3.71, 3.14, 20.09], [2.1, 6.09, 31.45], [1.28, 7.58, 29.26], [0.46, 6.1, 28.08], [2.11, 6.1, 26.89], [1.3, 7.58, 24.73], [2.09, 6.1, 22.55], [0.43, 6.11, 21.35], [1.23, 7.58, 20.13], [4.57, 4.62, 31.45], [3.74, 6.1, 29.26], [2.93, 4.62, 28.08], [4.58, 4.62, 26.89], [3.76, 6.1, 24.73], [4.55, 4.62, 22.53], [2.92, 4.63, 21.36], [3.67, 6.14, 20.16], [2.1, 9.05, 31.45], [1.28, 10.53, 29.26], [0.46, 9.06, 28.08], [2.11, 9.06, 26.89], [1.3, 10.54, 24.73], [2.09, 9.05, 22.56], [0.44, 9.04, 21.38], [1.3, 10.51, 20.24], [4.57, 7.57, 31.45], [3.74, 9.05, 29.26], [2.93, 7.58, 28.08], [4.58, 7.58, 26.89], [3.76, 9.06, 24.73], [4.55, 7.57, 22.54], [2.87, 7.58, 21.38], [3.67, 9.03, 20.22], [2.1, 12.01, 31.45], [1.28, 13.49, 29.26], [0.46, 12.01, 28.08], [2.11, 12.01, 26.89], [1.3, 13.49, 24.73], [2.1, 12.02, 22.53], [0.45, 12.0, 21.33], [1.29, 13.46, 20.14], [4.57, 10.53, 31.45], [3.74, 12.01, 29.26], [2.93, 10.53, 28.08], [4.58, 10.53, 26.89], [3.76, 12.01, 24.73], [4.57, 10.55, 22.54], [2.93, 10.54, 21.39], [3.73, 11.99, 20.09], [4.57, 13.49, 31.45], [3.74, 0.18, 29.26], [2.93, 13.49, 28.08], [4.58, 13.49, 26.89], [3.76, 0.19, 24.73], [4.58, 13.48, 22.52], [2.92, 13.47, 21.36], [3.7, 0.19, 20.24]], "largest_force_eV_per_A": 0.039}, "run_times": ["structure search with the learned potential PET-MAD and D3 (140 atoms): 246 s on 16 vCPUs (AMD EPYC).", "r²SCAN+rVV10 relaxation of a slab in our DFT code, 7 runs (60 to 140 atoms): 66 to 3,145 s each on 16 vCPUs (AMD EPYC, Intel Xeon).", "r²SCAN+rVV10 single point of a slab in our DFT code, 5 runs (60 to 140 atoms): 53 to 576 s each on 16 vCPUs (AMD EPYC, Intel Xeon)."]}